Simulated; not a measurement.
{"formula": "Cs2AgPuCl6", "space_group": "Fm-3m", "property": "relaxed structure and formation energy", "method": {"name": "r²SCAN+rVV10", "program": "dft", "known_error": "On compounds of Pa to Cm in our tests, with or without rVV10, it missed over 50 measured formation enthalpies by 0.07 to 0.08 eV per atom and 147 volumes by 2.2% on average."}, "notes": ["A learned potential took the relaxation's first steps, and DFT finished it. No distortion of lower symmetry was looked for, except any that an order of spins or orbitals brings, so the crystal may be unstable against one.", "The values with spin–orbit coupling rest on a further run, with no atom moved and the spins started along c. All the others leave it out. With Pa to Cm we haven't tested the coupling's effect on the formation energy against measurement, and it can differ much between functionals and between programs.", "The hull is built from a list of measured and predicted phases of these elements, in the same method. Most of those were relaxed by a learned potential and then loosely by DFT, which in a few left the potential's cell as it was.", "In our tests the cohesive energies of 22 transition metals missed by 0.4 eV per atom on average, and a compound carries its elements' errors in proportion.", "In our tests the cohesive energies of Th to Cm missed by up to 1 eV per atom.", "The density takes Pu's mass number as 244.", "The formation energy is relative to bcc Cs, fcc Ag, distorted δ-Pu (not its usual form, antiferromagnetic in r²SCAN+rVV10, unlike the real metal) and Cl₂ molecules.", "Our list of phases has no other structure of this formula, so none was compared.", "A partly filled 5f shell has several states in r²SCAN, and a calculation can end in one that is up to 0.1 eV per atom above the lowest, with another gap and another ranking of the magnetic orders.", "The moments on plutonium are the spins alone, without the orbital moment, which opposes the spin and is usually as large or larger. The real moments on plutonium, and their order, may be quite different, or they may vanish. With five 5f electrons plutonium's real moment is about 1 μB at most, and with six it is zero, so a larger spin here doesn't mean a larger real moment.", "Plutonium has no stable isotope, so this crystal is radioactive.", "With spin–orbit coupling a gap in r²SCAN+rVV10 is usually too narrow, so it needn't be nearer the real one than the gap without.", "r²SCAN+rVV10 can choose the wrong magnetic order, or give one to a crystal that really has none."], "caution": "Some of these results are doubtful; see the notes after them.", "values": {"formation_energy_eV_per_atom": -2.118, "energy_above_hull_meV_per_atom": 1, "cohesive_energy_eV_per_atom": 3.75, "band_gap_eV": 1.06, "gap_is_direct": true, "least_direct_gap_eV": 1.06, "density_g_per_cm3": 4.43, "volume_Å3_per_atom": 31.14, "magnetic_order": "ferromagnetic", "kind_of_order_is_decided_in_this_method": false, "net_moment_μB_per_formula_unit": 5.0, "formation_energy_with_spin_orbit_eV_per_atom": -2.107, "band_gap_with_spin_orbit_eV": 0.81, "dimensions_of_bonding": 3, "is_polar": false, "nearest_neighbours_Å": {"Ag–Cl": 2.69, "Pu–Cl": 2.69, "Cs–Cl": 3.8}, "neighbours": {"Cs": "12 Cl at 3.80 Å [CsCl₁₂ cuboctahedron]", "Ag": "6 Cl at 2.69 Å [AgCl₆ octahedron]", "Pu": "6 Cl at 2.69 Å [PuCl₆ octahedron]", "Cl": "1 Ag at 2.69 Å, 1 Pu at 2.69 Å and 4 Cs at 3.80 Å"}, "lowest_mixture_of_other_formulas": [{"formula": "Cs2PuCl6", "space_group": "P-3m1", "share_of_atoms": 0.9, "formation_energy_eV_per_atom": -2.354, "structure_is_from": "the Materials Project"}, {"formula": "Ag", "share_of_atoms": 0.1}], "energy_above_that_mixture_meV_per_atom": 1}, "structure": {"cell": {"a": 10.76}, "sites": [["Cs", "8c", 0.25, 0.25, 0.25], ["Ag", "4a", 0, 0, 0], ["Pu", "4b", 0.5, 0.5, 0.5], ["Cl", "24e", 0.2497, 0, 0]], "relaxed_in": "r²SCAN+rVV10", "before_relaxation": {"source": "a calculated one from the Open Quantum Materials Database", "space_group": "Fm-3m", "cell": {"a": 10.869}, "sites": [["Cs", "8c", 0.25, 0.25, 0.25], ["Ag", "4a", 0, 0, 0], ["Pu", "4b", 0.5, 0.5, 0.5], ["Cl", "24e", 0.2518, 0, 0]]}}, "notes_on_the_results": {"notes": ["Through its 6 Cl, Ag shares corners with 6 Pu. Through its 6 Cl, Pu shares corners with 6 Ag. That count leaves out Cs.", "The magnetic order is undecided, since the lowest states are too close to rank with confidence.", "A distortion to a lower symmetry strains the crystal by up to 0.7% and shifts atoms by up to 0.02 Å, which is averaged out in the structure that is given.", "The band gap is direct, at L. Both edges of the gap belong to the majority spin. r²SCAN puts the filled 5f levels of plutonium too high and the empty ones too low, so the real gap may be much wider than r²SCAN's, as it was by 1.5 to 2 eV in our tests of three dioxides."]}, "run_times": {"relaxation_and_ground_state": ["The learned potential PET-OMat, first guess at the structure, which DFT may not use (10 atoms): 8 s on 4 vCPUs (Intel Xeon).", "r²SCAN+rVV10 single point, 9 runs (10 atoms, spin-polarised): from 28 s to 77 s (both of those: 4×4×4 k-mesh, light settings) on 4 vCPUs (Intel Xeon), summing to 7.1 min.", "r²SCAN+rVV10 single point, 14 runs (spin-polarised): from 16 s (10 atoms, 4×4×4 k-mesh, light settings) to 2.0 min (20 atoms, 196 k-points) on 16 vCPUs, summing to 15 min.", "r²SCAN+rVV10 relaxation, 5 runs (spin-polarised): from 48 s (10 atoms, 5×5×5 k-mesh, 4 steps) to 4.7 min (20 atoms, 18 k-points, 10 steps) on 16 vCPUs, summing to 11 min.", "r²SCAN+rVV10 relaxation, 2 runs (10 atoms, 3×3×3 k-mesh, spin-polarised): 3.4 min (6 steps) and 3.7 min (7 steps) on 4 vCPUs (Intel Xeon).", "r²SCAN+rVV10 single point with band energies, 2 runs (10 atoms, 5×5×5 k-mesh, spin-polarised): 65 s (bands at 80 k-points) and 87 s (bands at 54 k-points) on 16 vCPUs (Intel Xeon).", "r²SCAN+rVV10 single point with band energies (10 atoms, 24 k-points, bands at 11 k-points, spin-polarised): 92 s on 4 vCPUs (Intel Xeon).", "r²SCAN+rVV10+SOC single point with band energies, 2 runs (10 atoms, 24 k-points): 53 s (bands at 11 k-points) and 4.7 min (with a search for the band edges over many further k-points) on 16 vCPUs.", "Together these used 10 vCPU-hours."]}}